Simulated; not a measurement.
{"material": "amorphous SiO₂/largely crystalline HfO₂ with an oxide layer of 50% Mg and 50% Ti", "family": "dipole layers between amorphous silica and largely crystalline hafnia", "design": {"dopant": "Mg", "codopant": "Ti", "share": 50}, "added_cations_1e14_per_cm2": {"Mg": 3.63, "Ti": 3.63}, "method": "Learned potentials made this structure. NEP89 quenched the two films, and PET-MAD relaxed them, and then, with every mass set to 25 u, melted the middle of the stack at 5000 K, held it at 3200 K for 4.5 ps, cooled it to 1400 K in 9 ps and then to 100 K, and relaxed it. r²SCAN at 500 eV (PAW, Γ point, dipole correction) then relaxed it for up to 12 steps, towards 0.12 eV/Å. Atoms tagged 0 stayed where the potentials put them, and those tagged 2 moved as one body. The undoped stacks' and crystalline oxides' values were calculated beforehand in the DFT code, with the same PAW files. A threshold shift is the vacuum step of a blank, which is the same stack with a layer of HfO₂, less this stack's.", "check_against_measurements": "This method missed its check: for six elements, differences between mean shifts were 0.32 V off, where 0.25 was allowed and predicting no change gives 0.44. That supports a large change's direction, and not its size. The other quantities are unchecked. Measured with Ti alone, in other stacks: about +0.25 V for 1 nm of its oxide (Maeng et al., Applied Physics Letters 96, 082905, 2010).", "limits": "There is no silicon channel, gate metal or fixed charge, and the layer was put at the interface by hand. The potentials have no explicit long-range electrostatics. PET-MAD's energies favour large dipoles more than r²SCAN's do, so it probably exaggerates differences between layers. The slab's free faces can set its gap. The melt's height is fixed by an assumed volume for each oxide, which the added thickness mostly repeats.", "note": "This is one small glass. Its step scatters from glass to glass by 0.6 to 1.2 V, depending on the layer, so only the mean of many is a prediction. A state's shares are as the DFT code divides it among the atoms, and another division would give other shares.", "zero_of_the_shifts": "The blank only adds HfO₂ to HfO₂, which should shift nothing, yet its vacuum step lies 0.26 ± 0.05 V from that of the stack with no layer, for an unknown cause. So the zero of these shifts is unsure by about that much, and those from the blank were mostly more negative than the measured ones. This layer's mean shift is negative from the blank and positive from the stack with no layer, so the calculation doesn't show which way it moves a threshold.", "threshold_shift_of_all_cells_V": {"mean": -0.203, "standard_error": 0.084, "cells": 128, "mean_from_the_stack_with_no_layer": 0.062}, "r2SCAN": {"vacuum_step_hafnia_less_silica_eV": -1.986, "slab_gap_eV": 3.422, "highest_filled_state_shares": {"O": 0.95, "Si": 0.03, "Hf": 0.0, "Mg": 0.01, "Ti": 0.0}, "lowest_empty_state_shares": {"O": 0.19, "Si": 0.01, "Hf": 0.03, "Mg": 0.0, "Ti": 0.77}, "threshold_shift_V": 0.969, "largest_force_left_eV_per_angstrom": 0.085, "dopants": {"Mg": {"effective_coordination_number": 4.36, "oxygen_bond_angstrom": 2.016, "share_of_its_oxygens_on_Si": 0.44, "share_of_its_oxygens_on_Hf": 0.62}, "Ti": {"effective_coordination_number": 4.55, "oxygen_bond_angstrom": 1.882, "share_of_its_oxygens_on_Si": 0.32, "share_of_its_oxygens_on_Hf": 0.74}}, "Si_O_Si_bridges": 41, "oxygens_on_one_Si": 14, "O_O_bonds": 0}, "structure_from_the_learned_potentials": {"cell_angstrom": [10.5, 10.5, 29.0], "elements": "O Si O O O Si Si Si Si O O Si O O O O Si O O O O O O Si O Si O O O O O Si O O O O Si O O Si O O Si O Si Si O O O Si Si Si Si O Si Si O Si O O O Si Si O O O O O O O O O O Hf O O O Hf Hf Hf O O O Hf O O O O Hf Hf Hf Hf O Hf Hf O O O O O Hf Hf O O O Hf Hf Hf O O O O O O O Hf O O O O O O O Hf O O Hf Hf Hf O O Hf O O O O Hf O O O O O O Hf Mg Ti Ti O Mg O O O Ti Ti O O O Mg O O O O O Mg", "tags": "10011101111111000001100011010111011110101011100001010001110100000111000122221112212121111111212211222121222122221112111221121212211122112211221211111111111111111111", "positions_angstrom": [[1.86, 6.044, 15.984], [4.524, 10.298, 6.108], [1.972, 4.996, 6.654], [3.509, 0.313, 9.94], [1.666, 4.031, 10.751], [4.333, 1.318, 10.934], [3.104, 3.962, 7.225], [8.975, 5.516, 14.152], [5.866, 8.581, 11.641], [0.424, 8.269, 10.988], [8.356, 4.263, 14.991], [1.293, 8.296, 12.382], [3.467, 5.608, 13.551], [7.672, 2.904, 10.542], [4.598, 0.019, 7.746], [3.506, 0.895, 5.445], [0.924, 6.164, 7.12], [7.426, 4.479, 6.502], [9.435, 8.549, 8.818], [1.214, 3.049, 13.581], [8.077, 5.985, 12.879], [1.912, 10.171, 7.05], [0.801, 6.593, 8.689], [9.848, 1.529, 6.453], [10.423, 5.208, 13.532], [8.696, 0.668, 13.83], [3.828, 8.836, 5.884], [8.392, 1.281, 12.354], [4.62, 3.964, 6.558], [3.696, 1.023, 12.38], [3.965, 5.372, 10.993], [10.312, 7.462, 9.716], [3.237, 8.404, 8.403], [3.294, 8.895, 14.464], [5.804, 3.499, 14.161], [9.775, 1.585, 14.685], [3.768, 6.428, 12.164], [7.57, 10.186, 7.702], [5.978, 1.022, 10.937], [2.565, 8.672, 6.928], [8.992, 9.639, 13.909], [9.697, 3.078, 6.859], [7.587, 1.338, 10.933], [7.374, 8.057, 11.321], [7.949, 6.54, 11.381], [2.15, 1.126, 6.328], [9.974, 0.565, 7.766], [9.91, 5.659, 6.736], [6.497, 2.114, 7.089], [3.166, 4.167, 10.257], [7.138, 0.727, 6.518], [5.961, 10.324, 14.446], [8.919, 4.444, 7.207], [8.658, 4.427, 8.826], [4.135, 9.626, 9.031], [7.326, 4.247, 9.72], [5.186, 8.973, 10.18], [0.747, 2.282, 14.905], [6.092, 4.233, 8.704], [5.098, 7.321, 12.275], [2.488, 2.455, 7.224], [8.942, 10.105, 8.584], [6.124, 3.7, 7.16], [1.508, 7.546, 6.446], [8.492, 1.073, 5.673], [6.972, 5.478, 10.673], [8.465, 0.353, 9.97], [9.323, 6.442, 10.514], [3.309, 4.565, 8.69], [6.03, 0.002, 5.572], [0.724, 1.404, 5.596], [4.085, 2.832, 10.496], [3.634, 2.731, 21.737], [5.384, 3.848, 22.018], [0.137, 5.258, 21.536], [5.377, 5.218, 23.487], [8.522, 8.891, 16.742], [7.158, 7.363, 19.627], [7.177, 2.159, 19.471], [7.136, 1.265, 23.128], [7.134, 0.008, 21.546], [5.358, 6.393, 19.764], [1.883, 10.468, 23.5], [3.756, 1.855, 16.137], [7.131, 7.982, 21.729], [5.497, 3.559, 19.886], [1.589, 5.886, 18.91], [6.076, 9.325, 15.759], [0.115, 6.965, 19.739], [3.42, 6.969, 19.202], [6.992, 3.028, 15.777], [1.707, 9.635, 18.182], [3.622, 5.258, 21.536], [5.559, 10.352, 17.904], [8.887, 3.846, 22.021], [8.88, 5.221, 23.488], [0.902, 7.757, 13.886], [5.674, 1.628, 16.691], [8.889, 10.469, 23.498], [5.384, 10.469, 23.501], [5.381, 9.099, 22.028], [2.13, 4.509, 17.319], [3.631, 0.007, 21.544], [2.006, 8.394, 19.917], [0.136, 2.731, 21.739], [3.627, 6.51, 23.122], [1.884, 3.849, 22.025], [3.387, 1.969, 19.675], [0.136, 0.009, 21.54], [0.13, 7.983, 21.732], [5.388, 2.411, 23.547], [1.876, 7.662, 23.551], [0.049, 8.341, 18.351], [1.107, 9.115, 16.169], [7.301, 3.407, 17.904], [3.635, 1.262, 23.128], [10.431, 0.412, 18.197], [8.968, 2.667, 20.022], [7.211, 0.97, 14.607], [1.887, 2.411, 23.555], [5.382, 7.659, 23.55], [1.855, 3.293, 19.973], [5.644, 4.383, 16.419], [7.129, 6.512, 23.117], [8.833, 6.242, 19.563], [7.127, 5.257, 21.532], [5.793, 4.859, 18.349], [8.882, 9.099, 22.024], [0.136, 1.26, 23.128], [5.748, 8.858, 19.235], [6.87, 6.597, 17.695], [7.107, 7.5, 15.944], [7.138, 2.732, 21.734], [8.877, 7.661, 23.548], [4.574, 0.638, 14.642], [3.868, 5.387, 17.982], [1.88, 9.099, 22.025], [3.629, 7.982, 21.738], [3.081, 8.031, 17.531], [0.834, 3.252, 16.228], [1.881, 5.219, 23.498], [8.885, 2.412, 23.554], [8.622, 8.887, 19.906], [0.13, 6.513, 23.121], [9.951, 8.539, 15.117], [9.074, 9.733, 18.236], [4.841, 4.862, 14.752], [1.997, 1.146, 15.067], [1.748, 4.881, 14.355], [3.297, 3.849, 15.523], [5.994, 9.62, 12.958], [5.254, 1.076, 19.438], [2.26, 7.905, 15.577], [2.867, 0.065, 13.68], [8.856, 6.826, 15.152], [1.591, 9.883, 12.608], [3.266, 2.813, 17.855], [0.415, 3.958, 12.092], [5.774, 6.459, 14.946], [1.996, 0.635, 19.544], [3.546, 0.176, 17.4], [2.562, 7.436, 11.88], [7.56, 0.471, 18.344], [0.266, 1.774, 19.837]]}, "structure_after_r2SCAN": {"cell_angstrom": [10.5, 10.5, 29.0], "elements": "O Si O O O Si Si Si Si O O Si O O O O Si O O O O O O Si O Si O O O O O Si O O O O Si O O Si O O Si O Si Si O O O Si Si Si Si O Si Si O Si O O O Si Si O O O O O O O O O O Hf O O O Hf Hf Hf O O O Hf O O O O Hf Hf Hf Hf O Hf Hf O O O O O Hf Hf O O O Hf Hf Hf O O O O O O O Hf O O O O O O O Hf O O Hf Hf Hf O O Hf O O O O Hf O O O O O O Hf Mg Ti Ti O Mg O O O Ti Ti O O O Mg O O O O O Mg", "tags": "10011101111111000001100011010111011110101011100001010001110100000111000122221112212121111111212211222121222122221112111221121212211122112211221211111111111111111111", "positions_angstrom": [[1.846, 5.996, 15.841], [4.524, 10.298, 6.108], [1.972, 4.996, 6.654], [3.535, 0.295, 9.968], [1.735, 3.87, 10.741], [4.385, 1.311, 10.934], [3.104, 3.962, 7.225], [9.082, 5.46, 13.909], [5.943, 8.553, 11.497], [0.448, 8.276, 10.915], [8.436, 4.137, 14.595], [1.393, 8.294, 12.23], [3.451, 5.786, 13.466], [7.688, 2.89, 10.535], [4.598, 0.019, 7.746], [3.506, 0.895, 5.445], [0.924, 6.164, 7.12], [7.426, 4.479, 6.502], [9.435, 8.549, 8.818], [1.159, 2.998, 13.605], [8.099, 6.195, 12.84], [1.912, 10.171, 7.05], [0.801, 6.593, 8.689], [9.848, 1.529, 6.453], [10.46, 5.156, 13.168], [8.851, 0.554, 13.72], [3.828, 8.836, 5.884], [8.549, 1.311, 12.304], [4.62, 3.964, 6.558], [3.682, 1.07, 12.357], [3.979, 5.31, 10.995], [10.315, 7.461, 9.676], [3.237, 8.404, 8.403], [3.465, 8.791, 14.178], [5.78, 3.303, 13.837], [9.885, 1.407, 14.694], [3.816, 6.496, 12.036], [7.57, 10.186, 7.702], [6.027, 0.996, 10.977], [2.565, 8.672, 6.928], [9.125, 9.514, 13.685], [9.697, 3.078, 6.859], [7.633, 1.331, 10.934], [7.44, 8.076, 11.108], [7.984, 6.566, 11.284], [2.15, 1.126, 6.328], [9.974, 0.565, 7.766], [9.91, 5.659, 6.736], [6.497, 2.114, 7.089], [3.212, 4.102, 10.236], [7.138, 0.727, 6.518], [6.059, 10.232, 14.292], [8.919, 4.444, 7.207], [8.658, 4.427, 8.826], [4.135, 9.626, 9.031], [7.33, 4.226, 9.714], [5.236, 8.971, 10.086], [0.833, 2.187, 14.935], [6.092, 4.233, 8.704], [5.221, 7.267, 12.127], [2.488, 2.455, 7.224], [8.942, 10.105, 8.584], [6.124, 3.7, 7.16], [1.508, 7.546, 6.446], [8.492, 1.073, 5.673], [7.002, 5.44, 10.696], [8.482, 0.34, 9.97], [9.352, 6.415, 10.448], [3.309, 4.565, 8.69], [6.03, 0.002, 5.572], [0.724, 1.404, 5.596], [4.2, 2.812, 10.434], [3.793, 2.71, 21.258], [5.543, 3.827, 21.54], [0.296, 5.237, 21.058], [5.537, 5.198, 23.008], [8.629, 8.822, 16.38], [7.321, 7.234, 19.232], [7.331, 2.173, 19.012], [7.296, 1.244, 22.649], [7.294, -0.012, 21.067], [5.538, 6.294, 19.39], [2.042, 10.448, 23.021], [3.994, 1.989, 15.82], [7.291, 7.961, 21.25], [5.69, 3.544, 19.444], [1.813, 6.0, 18.672], [6.168, 9.205, 15.574], [0.234, 7.023, 19.294], [3.656, 7.082, 18.849], [7.105, 2.904, 15.408], [1.847, 9.707, 17.771], [3.782, 5.238, 21.058], [5.681, 10.283, 17.639], [9.047, 3.826, 21.542], [9.04, 5.201, 23.01], [1.052, 7.596, 13.667], [5.873, 1.529, 16.452], [9.049, 10.448, 23.019], [5.544, 10.449, 23.022], [5.541, 9.079, 21.55], [2.246, 4.476, 17.252], [3.79, -0.014, 21.066], [2.176, 8.516, 19.479], [0.296, 2.711, 21.26], [3.787, 6.489, 22.643], [2.044, 3.828, 21.546], [3.566, 1.856, 19.219], [0.295, -0.011, 21.062], [0.29, 7.963, 21.253], [5.547, 2.391, 23.069], [2.036, 7.641, 23.073], [0.226, 8.356, 17.886], [1.311, 9.107, 15.772], [7.463, 3.422, 17.448], [3.795, 1.242, 22.649], [10.546, 0.412, 17.694], [9.113, 2.75, 19.542], [7.337, 0.832, 14.447], [2.046, 2.391, 23.076], [5.541, 7.639, 23.071], [2.021, 3.384, 19.37], [5.61, 4.119, 16.053], [7.288, 6.492, 22.638], [9.004, 6.175, 19.084], [7.286, 5.237, 21.054], [5.858, 4.814, 17.907], [9.042, 9.079, 21.546], [0.296, 1.24, 22.65], [5.726, 8.776, 19.028], [6.962, 6.546, 17.299], [7.248, 7.393, 15.555], [7.298, 2.712, 21.255], [9.037, 7.641, 23.07], [4.686, 0.536, 14.494], [3.997, 5.524, 17.564], [2.039, 9.079, 21.546], [3.789, 7.962, 21.259], [3.28, 8.118, 17.145], [0.942, 3.11, 16.289], [2.04, 5.199, 23.02], [9.045, 2.392, 23.076], [8.797, 8.782, 19.458], [0.29, 6.493, 22.643], [10.118, 8.395, 14.889], [9.214, 9.707, 17.813], [4.87, 4.744, 14.416], [2.157, 1.132, 15.032], [1.742, 4.909, 14.148], [3.304, 3.841, 15.177], [6.115, 9.55, 12.82], [5.46, 1.052, 19.163], [2.424, 7.783, 15.316], [2.917, -0.011, 13.615], [9.082, 6.646, 15.053], [1.586, 9.88, 12.565], [3.654, 2.945, 17.547], [0.402, 3.663, 11.987], [5.896, 6.263, 14.704], [2.009, 0.723, 19.165], [3.702, 0.332, 17.279], [2.721, 7.589, 11.625], [7.692, 0.39, 18.018], [0.396, 1.933, 19.231]]}, "run_times": ["melt and quench of 2 cells with the learned potential PET-MAD, 64 runs (164 atoms): 3,174 to 5,339 s each on 4 vCPUs (AMD EPYC, Intel Xeon).", "r²SCAN relaxation, 128 runs (164 atoms): 105 to 850 s each on 16 vCPUs (AMD EPYC, Intel Xeon).", "HSE06 single point, 4 runs (164 atoms): 424 to 1,184 s each on 16 vCPUs (AMD EPYC, Intel Xeon)."]}